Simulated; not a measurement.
{"formula": "Sr3Ni6As4P2", "space_group": "Immm", "property": "electric field gradients and quadrupole couplings", "method": {"name": "r²SCAN", "program": "our DFT code", "known_error": "In our tests on 74 crystals, 83 quadrupole couplings of various elements lay typically 10% from the measured ones, and within 25% four times in five, though small ones can be far off."}, "notes": ["The gradients are for atoms at rest. Vzz is the tensor's principal value of largest size. A coupling is the size of eQVzz/h, for the isotope's tabulated quadrupole moment Q (Stone, IAEA, INDC(NDS)-0833, 2021). A site's number counts its element's sites in the structure's order."], "caution": "Some of these results are doubtful; see the notes after them.", "structure": {"cell": {"a": 4.011, "b": 10.703, "c": 12.126}, "sites": [["Sr", "2a", 0, 0, 0], ["Sr", "4i", 0, 0, 0.3181], ["Ni", "4h", 0, 0.2162, 0.5], ["Ni", "8l", 0, 0.2668, 0.1452], ["As", "8l", 0, 0.3405, 0.3336], ["P", "4g", 0, 0.3864, 0]], "relaxed_in": "r²SCAN", "starting_structure": "a calculated one, made by putting other elements into a structure from the Materials Project or the Crystallography Open Database and relaxing it with the learned potential PET-OMat"}, "values": {"sites": {"Sr1": {"Vzz_1e21_V_per_m2": -2.47, "asymmetry": 0.92, "isotope": "87Sr", "quadrupole_coupling_size_MHz": 18.2, "highest_NQR_line_MHz": 2.82}, "Sr2": {"Vzz_1e21_V_per_m2": 1.77, "asymmetry": 0.57, "isotope": "87Sr", "quadrupole_coupling_size_MHz": 13.1, "highest_NQR_line_MHz": 2.12}, "Ni1": {"Vzz_1e21_V_per_m2": 0.36, "asymmetry": 0.6, "isotope": "61Ni", "quadrupole_coupling_size_MHz": 1.42, "highest_NQR_line_MHz": 0.75}, "Ni2": {"Vzz_1e21_V_per_m2": 2.88, "asymmetry": 0.16, "isotope": "61Ni", "quadrupole_coupling_size_MHz": 11.3, "highest_NQR_line_MHz": 5.67}, "As": {"Vzz_1e21_V_per_m2": 7.78, "asymmetry": 0.1, "Vzz_axis": "at 67° to its shortest bond (to Ni)", "isotope": "75As", "quadrupole_coupling_size_MHz": 58.5, "highest_NQR_line_MHz": 29.3}, "P": {"Vzz_1e21_V_per_m2": 5.05, "asymmetry": 0.23}}}, "ground_state": {"method": "r²SCAN", "program": "our DFT code", "energy_above_hull_meV_per_atom": 37, "magnetic_order": "none"}, "notes_on_the_results": {"notes": ["Among the atoms of As, Vzz lies along 2 different directions.", "By Löwdin's projections, As's p orbital along the axis of Vzz holds 1.21 electrons, and the two across it 1.32 each on average. These counts move charge from anions to cations, so they compare only between sites with like neighbours, and to about 0.03 electron. In our tests an imbalance of under 0.2 electron followed the gradient poorly.", "The gradient at Ni1 and Ni2 is less sure than the known error says. In our repeats of gradients over 0.3 × 10²¹ V/m² that passed our other checks, our DFT code's and VASP's sizes differed by over a quarter at 17 of 48 sites of Ni and 12 of 44 of Ir, against 4% of all others.", "At Sr1, Sr2, Ni1, Ni2 and P, a coarser mesh of k-points may change the gradient by up to a quarter, or by 0.04 × 10²¹ V/m² where it is small.", "Where the asymmetry is near 1, Vzz's sign and axis say little."]}, "run_times": {"this_property": ["Our DFT code, r²SCAN single point with electric field gradients, 2 runs (15 atoms): 14 s (324 k-points) and 30 s (768 k-points) on 16 vCPUs (AMD EPYC).", "Our DFT code, r²SCAN single point (15 atoms, 324 k-points): 25 s on 16 vCPUs (AMD EPYC).", "Together these used 18 vCPU-minutes."]}}